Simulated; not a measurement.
{"formula": "C24H30N8O6S2", "space_group": "P-1", "property": "relaxed structure and formation energy", "method": {"name": "r²SCAN+rVV10", "program": "dft", "known_error": "On molecular and organic crystals with hydrogen in our tests, none with a Hubbard U, it put 14 formation energies 0.1 eV per atom below their measured enthalpies, and made volumes 5% too small, on average. Its competing phases and elements may have used any of our builds. Put on one zero, their energies agreed within 0.13 meV per atom in nine of ten, but about one magnetic run in fifty ended in another state."}, "notes": ["The hull is built from a list of measured and predicted phases of these elements, in the same method. Most of those were relaxed by a learned potential and then loosely by DFT, which in a few left the potential's cell as it was.", "The formation energy leaves out zero-point energy, which matters with so much hydrogen, and in our tests those of compounds rich in N–H bonds lay 0.06 to 0.19 eV per atom below their measured enthalpies.", "The cohesive energy is relative to free atoms, and not to free molecules.", "An organic compound can lie far above the hull and still keep, since its bonds change only over high barriers.", "The groups are judged by their atoms' distances, and leave out bonds to metals.", "A label such as C1 counts that element's sites, in the structure's order.", "The formation energy is relative to graphite, H₂ molecules, O₂ molecules, N₂ molecules and orthorhombic S₈.", "Our list of phases has no other structure of this formula, so none was compared."], "caution": "Some of these results are doubtful; see the notes after them.", "values": {"formation_energy_eV_per_atom": -0.237, "energy_above_hull_meV_per_atom": 192, "cohesive_energy_eV_per_atom": 4.76, "band_gap_eV": 1.72, "gap_is_direct": true, "least_direct_gap_eV": 1.72, "density_g_per_cm3": 1.47, "volume_Å3_per_atom": 9.55, "magnetic_order": "none", "covalent_groups_of_non_metals_per_formula_unit": {"C12H8N2O6S2": 1, "C10H10": 1, "CH6N3": 2}, "dimensions_of_bonding": 0, "is_polar": false, "nearest_neighbours_Å": {"H–N": 1.01, "C–H": 1.08, "N–N": 1.26, "C–N": 1.33, "C–C": 1.34, "O–S": 1.46}, "neighbours": {"C1, C2, C6, C7, C8, C9 and C10": "1 H at 1.08 to 1.09 Å and 2 C at 1.34 to 1.46 Å (C–C–C 119 to 126°)", "C3": "2 C at 1.40 Å and 1 N at 1.41 Å", "C4": "2 C at 1.39 and 1.40 Å (121° apart) and 1 S at 1.77 Å", "C5": "2 H at 1.08 Å (117° apart) and 1 C at 1.34 Å", "C11": "3 C (2 at 1.40 and 1 at 1.46 Å)", "C12": "3 N (2 at 1.33 and 1 at 1.34 Å)", "H1, H2, H3, H4, H6, H8, H12, H14 and H15": "1 C at 1.08 to 1.09 Å", "H5": "1 N at 1.01 Å, facing 1 O at 2.04 Å (N–H···O 150°)", "H7, H9, H10, H11 and H13": "1 N at 1.01 to 1.02 Å, facing 1 O at 1.82 to 1.97 Å (N–H···O 167 to 176°)", "O1, O2 and O3": "1 S at 1.46 to 1.47 Å", "N1": "1 N at 1.26 Å and 1 C at 1.41 Å (N–N–C 114°)", "N2, N3 and N4": "2 H at 1.01 to 1.02 Å (118° apart) and 1 C at 1.33 to 1.34 Å", "S": "3 O (1 at 1.46 and 2 at 1.47 Å) and 1 C at 1.77 Å"}, "lowest_mixture_of_other_formulas": [{"formula": "C", "share_of_atoms": 0.314}, {"formula": "(NH4)2S", "space_group": "Fm-3m", "share_of_atoms": 0.275, "formation_energy_eV_per_atom": -0.377, "structure_is_from": "OQMD"}, {"formula": "NH4CH2O2N", "space_group": "Ibam", "share_of_atoms": 0.236, "formation_energy_eV_per_atom": -0.731, "structure_is_from": "the Materials Project"}, {"formula": "(NH4)2CO3·H2O", "space_group": "Pnma", "share_of_atoms": 0.121, "formation_energy_eV_per_atom": -0.855, "structure_is_from": "OQMD"}, {"formula": "(NH4)2SO4", "space_group": "Pna2_1", "share_of_atoms": 0.054, "formation_energy_eV_per_atom": -0.92, "structure_is_from": "the Materials Project"}], "energy_above_that_mixture_meV_per_atom": 192}, "structure": {"cell": {"a": 6.119, "b": 7.272, "c": 15.337, "alpha": 93.8, "beta": 96.7, "gamma": 98.05}, "sites": [["C", "2i", 0.0295, 0.1276, 0.2495], ["C", "2i", 0.0602, 0.0712, 0.1646], ["C", "2i", 0.1049, 0.9163, 0.9052], ["C", "2i", 0.1662, 0.8042, 0.7353], ["C", "2i", 0.1604, 0.5913, 0.1899], ["C", "2i", 0.2834, 0.4419, 0.016], ["C", "2i", 0.3, 0.8472, 0.8895], ["C", "2i", 0.3308, 0.7901, 0.8042], ["C", "2i", 0.3571, 0.3781, 0.9392], ["C", "2i", 0.3562, 0.6393, 0.1606], ["C", "2i", 0.425, 0.566, 0.0788], ["C", "2i", 0.4466, 0.7448, 0.4096], ["H", "2i", 0.0305, 0.488, 0.1539], ["H", "2i", 0.1553, 0.1184, 0.3042], ["H", "2i", 0.1135, 0.3954, 0.0269], ["H", "2i", 0.1236, 0.6551, 0.2513], ["H", "2i", 0.1931, 0.8653, 0.4502], ["H", "2i", 0.2083, 0.0147, 0.151], ["H", "2i", 0.1875, 0.5379, 0.4122], ["H", "2i", 0.2438, 0.2834, 0.8912], ["H", "2i", 0.253, 0.3249, 0.6092], ["H", "2i", 0.258, 0.0862, 0.5918], ["H", "2i", 0.3985, 1.0145, 0.4105], ["H", "2i", 0.4256, 0.8393, 0.9446], ["H", "2i", 0.4454, 0.4645, 0.4095], ["H", "2i", 0.4806, 0.7352, 0.7911], ["H", "2i", 0.4803, 0.743, 0.2004], ["O", "2i", 0.0741, 0.8389, 0.5686], ["O", "2i", 0.112, 0.5288, 0.6142], ["O", "2i", 0.4406, 0.7614, 0.6212], ["N", "2i", 0.0902, 0.9723, 0.9937], ["N", "2i", 0.3227, 0.8824, 0.4146], ["N", "2i", 0.356, 0.5709, 0.4169], ["N", "2i", 0.3422, 0.2174, 0.6051], ["S", "2i", 0.2007, 0.7282, 0.6265]], "relaxed_in": "r²SCAN+rVV10", "before_relaxation": {"source": "a measured one from the Crystallography Open Database", "space_group": "P-1", "cell": {"a": 6.16, "b": 7.29, "c": 15.921, "alpha": 95.68, "beta": 95.06, "gamma": 96.74}, "sites": [["C", "2i", 0.0253, 0.1127, 0.2436], ["C", "2i", 0.0571, 0.0624, 0.1604], ["C", "2i", 0.1033, 0.9171, 0.9044], ["C", "2i", 0.167, 0.8151, 0.7373], ["C", "2i", 0.1836, 0.5948, 0.1949], ["C", "2i", 0.2908, 0.4486, 0.0196], ["C", "2i", 0.2943, 0.8449, 0.8853], ["C", "2i", 0.3267, 0.7931, 0.8013], ["C", "2i", 0.3548, 0.3847, 0.9423], ["C", "2i", 0.3699, 0.6375, 0.1641], ["C", "2i", 0.4315, 0.5648, 0.0795], ["C", "2i", 0.4397, 0.7361, 0.4126], ["H", "2i", 0.0712, 0.5096, 0.1626], ["H", "2i", 0.1336, 0.0982, 0.288], ["H", "2i", 0.1451, 0.4114, 0.032], ["H", "2i", 0.1603, 0.6489, 0.2496], ["H", "2i", 0.1815, 0.858, 0.4261], ["H", "2i", 0.1881, 0.014, 0.1471], ["H", "2i", 0.2084, 0.5443, 0.4271], ["H", "2i", 0.2524, 0.3047, 0.903], ["H", "2i", 0.2713, 0.326, 0.604], ["H", "2i", 0.2891, 0.1192, 0.604], ["H", "2i", 0.3828, 0.9908, 0.413], ["H", "2i", 0.4029, 0.8309, 0.9296], ["H", "2i", 0.4269, 0.472, 0.4147], ["H", "2i", 0.4568, 0.7432, 0.7879], ["H", "2i", 0.477, 0.7234, 0.1988], ["O", "2i", 0.0804, 0.8595, 0.5787], ["O", "2i", 0.1154, 0.5473, 0.6145], ["O", "2i", 0.4396, 0.7736, 0.6235], ["N", "2i", 0.0867, 0.9667, 0.9927], ["N", "2i", 0.3213, 0.8776, 0.4178], ["N", "2i", 0.3481, 0.565, 0.4188], ["N", "2i", 0.3501, 0.2329, 0.5999], ["S", "2i", 0.2028, 0.7442, 0.6301]]}}, "measured": ["Measured at 173 K: a = 6.160 Å, b = 7.290 Å, c = 15.921 Å, α = 95.68°, β = 95.06° and γ = 96.74° (Journal of the American Chemical Society, 1999; COD 4116285). The relaxed volume is 4.9% smaller. In the measured cell, the relaxed fractional coordinates put every atom but H within 0.21 Å of its measured place, and every H within 0.39 Å. A measured place of H is often rough, above all where it was found with X-rays, which hardly see H and put it too near the atom that it is bonded to."], "notes_on_the_results": {"notes": ["DFT reaches this structure both by itself and after a learned potential has taken the relaxation's first steps. No distortion of lower symmetry was looked for, except any that an order of spins or orbitals brings, so the crystal may be unstable against one.", "The strongest bonds, judged by their lengths, form separate C₁₂H₈O₆N₂S₂, C₁₀H₁₀ and CH₆N₃ groups, and the shortest contact between those is H–O at 1.82 Å. Between atoms other than H it is O–N at 2.83 Å.", "No moments survive from a start with parallel spins.", "The band gap is direct, at the zone-boundary point k = (0.5, 0, −0.5). Here k is in the reciprocal axes of the conventional cell.", "In our tests on crystals of molecules, so narrow a gap in r²SCAN+rVV10 was typically 25 to 40% narrower than HSE06's, which may itself be too narrow."]}, "run_times": {"relaxation_and_ground_state": ["The learned potential PET-MAD, first guess at the structure, which DFT may not use (70 atoms): 52 s on 4 vCPUs (AMD EPYC).", "r²SCAN+rVV10 single point, 2 runs (70 atoms, spin-polarised): 18 s (18 k-points) and 20 s (16 k-points) on 16 vCPUs (AMD EPYC).", "r²SCAN+rVV10 relaxation, 4 runs (70 atoms): from 14 s (16 k-points, 2 steps) to 47 s (18 k-points, 15 steps) on 16 vCPUs (AMD EPYC), summing to 2.0 min.", "r²SCAN+rVV10 single point with band energies, 3 runs (70 atoms, 16 k-points): from 16 s (bands at 24 k-points) to 31 s (bands at 74 k-points) on 16 vCPUs (AMD EPYC), summing to 65 s.", "Together these used 63 vCPU-minutes."]}}